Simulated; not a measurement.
{"formula": "MnGa2SeS3", "space_group": "P1", "property": "altermagnetism and spin splitting", "method": {"name": "r²SCAN", "program": "dft", "known_error": "Its classing of a given order agreed with a second analysis for all 137 antiferromagnets in our tests, so it is as sure as the calculated order and structure."}, "notes": ["In the calculated order, spins are opposed in all of the Mn–Mn pairs at 5.49 Å and in none at 5.56 Å. The real crystal's pattern can be another.", "The remaining notes are on the crystal's structure and ground state.", "r²SCAN can choose the wrong magnetic order, or give one to a crystal that really has none."], "caution": "The crystal's structure or ground state is in some doubt; see the notes after the results.", "values": {"is_altermagnet": false, "largest_spin_moment_within_a_sphere_μB": 4.21}, "structure": {"cell": {"a": 5.486, "b": 5.558, "c": 6.459, "alpha": 114.55, "beta": 114.6, "gamma": 90.58}, "sites": [["Mn", "1a", 0, 0, 0], ["Ga", "1a", 0.2323, 0.7448, 0.4866], ["Ga", "1a", 0.4854, 0.5056, 0.9913], ["Se", "1a", 0.6044, 0.1344, 0.7164], ["S", "1a", 0.1189, 0.6152, 0.7336], ["S", "1a", 0.3742, 0.3959, 0.2507], ["S", "1a", 0.8583, 0.8654, 0.2509]], "relaxed_in": "r²SCAN", "starting_structure": "a calculated one from the Open Quantum Materials Database"}, "ground_state": {"method": "r²SCAN", "program": "dft", "energy_above_hull_meV_per_atom": 3, "magnetic_order": "antiferromagnetic"}, "notes_on_the_results": {"notes": ["It isn't an altermagnet, since a translation takes one spin's atoms to the other's, which makes the two spins' bands the same at every k-point. None of the orders that were searched is one.", "The remaining notes are on the crystal's structure and ground state.", "Without a U, the gap in r²SCAN of a compound with moments on an open d shell can be several times too narrow."]}}